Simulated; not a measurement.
{"pair": "Be–N", "atomic_numbers": [4, 7], "series": ["Short-range repulsion between Be and another atom", "Short-range repulsion between N and another atom"], "about": "The energy of two neutral atoms as they're pushed together, over that of the separate atoms in the same method. It sets how an ion scatters and slows in plasma etching, sputtering and implantation. Each value is that of the lowest electronic state found with the nuclei at rest. A real collision can be too fast to stay in that state, and can eject electrons, and in a solid the neighbours change the last few eV.", "method": "All-electron calculations in PySCF, spin-unrestricted, with scalar relativity (spin-free X2C), Gaussian nuclei, density fitting and no spin–orbit coupling. The basis is Dyall's uncontracted all-electron triple-zeta one, to which we added even-tempered diffuse functions, and d and f functions in its gaps. It has no counterpoise correction. Of the functionals, r²SCAN is the main one, and only ωB97M-V has a term for dispersion.", "search": "At each distance r²SCAN searched the spins and the numbers of filled σ, π, δ and φ orbitals, in the like double-zeta basis, with real orbitals and the symmetry C2v. It moved one electron at a time, tried the neighbouring distances' configurations and orbitals, and tried opposite spins on the two atoms. The other methods ranked up to twelve of its configurations within 2 eV of its lowest, in that basis. Its own lowest few and each of theirs were then run in the triple-zeta basis, where each method gives its lowest. They all start from r²SCAN's orbitals, so they can miss a state that it puts higher or lacks, as where Hartree–Fock would part the two spins further, or slide into another of the same symmetry. No solution's stability was tested, so one may be a saddle point, and too high. For each free atom, up to eight within 2 eV were run in every method. A d-block atom was also run from every high-spin filling of its s and d orbitals, and of their hybrids. Under about 100 eV, Hartree–Fock then made a like search of its own for the pair, and gives the lower of its two results. MP2 and CCSD(T) weren't run on that search's states.", "correlated_methods": "CCSD(T) is unrestricted MP2 in the triple-zeta basis, plus the difference between CCSD(T) and MP2 in the double-zeta one, without its highest empty orbitals. For the pair it's the lowest over the configurations that are lowest in r²SCAN, ωB97M-V or MP2. A run with an amplitude over 0.6 has broken down, and isn't counted, for the pair or for an atom. CCSD(T) also needs the same Hartree–Fock determinant in both bases. So under 100 eV it isn't given where a jump in the difference between their MP2 correlation energies suggests otherwise, as at about 0.2% of points. MP2 and CCSD(T) correlate all 11 electrons.", "formulas": "ZBL, Kr–C and Molière aren't calculations of this pair. They're the general screened Coulomb formulas that simulators of sputtering and implantation use, with the last two on Firsov's screening length, as in SDTrimSP's manual (Mutzke et al., report IPP 2019-02).", "numerical_checks": "A sample of 89 pairs was searched again, about twice as widely. Atoms with open d shells are the hardest to search, and there is one such atom in 39 of those pairs, and two in 14. Of the sample's 1845 distances, the second search was over 0.05 eV lower at 5 (at worst by 0.08 eV, for Mg–La at 2.2 Å, or 4% of its energy of 2.11 eV), and the first at 4 (at worst by 0.12 eV, for Br–Zr at 2 Å, or 7.1% of its energy of -1.67 eV). At 24 test geometries of 12 pairs, a much finer grid, exact integrals on the same density, and dropping fewer nearly dependent functions each moved r²SCAN's repulsion by at most 0.004 eV, and at most 0.7%.", "lab_check": "This sort of pair hasn't been checked against measurements, which we have only for pairs of noble gases. Pairs of noble gases missed our check against 26 curves of 14 pairs, which were fitted to the scattering of fast beams between 1954 and 1974, and mostly come from one review (Leonas, Sov. Phys. Usp. 15, 266 (1973)). At the middles of those curves, from 0.4 to 78 eV, r²SCAN's closest approach is off by a mean 5.4% (the mark was 5%, the signed mean is +3.7% and the worst 13%), CCSD(T)'s by 5.4% and the ZBL formula's by 9.7%. In its changes between pairs, of a mean 0.61 Å, r²SCAN is off by 21% (the mark was a third), with the right sign in 219 of the 222 over 0.1 Å.", "free_atoms_in_r²SCAN": {"Be": {"spin": 0, "highest_filled_level_eV": -5.75}, "N": {"spin": 3, "highest_filled_level_eV": -8.89}}, "energies_eV": [{"distance_Å": 0.05, "r²SCAN": 5946.5, "LDA": 5947.1, "PBE0": 5947.1, "ωB97M-V": 5947.0, "Hartree–Fock": 5950.5, "MP2": 5947.0, "CCSD(T)": 5948.0, "ZBL": 5800.6, "Kr–C": 6108.6, "Molière": 5822.1}, {"distance_Å": 0.07, "r²SCAN": 3828.7, "LDA": 3828.0, "PBE0": 3829.4, "ωB97M-V": 3829.7, "Hartree–Fock": 3833.2, "MP2": 3829.7, "CCSD(T)": 3830.7, "ZBL": 3698.8, "Kr–C": 3943.1, "Molière": 3749.9}, {"distance_Å": 0.1, "r²SCAN": 2327.2, "LDA": 2325.1, "PBE0": 2328.1, "ωB97M-V": 2328.8, "Hartree–Fock": 2332.5, "MP2": 2328.9, "CCSD(T)": 2329.9, "ZBL": 2213.9, "Kr–C": 2393.4, "Molière": 2279.0}, {"distance_Å": 0.125, "r²SCAN": 1665.1, "LDA": 1662.6, "PBE0": 1666.1, "ωB97M-V": 1667.0, "Hartree–Fock": 1670.7, "MP2": 1667.2, "CCSD(T)": 1668.1, "ZBL": 1569.5, "Kr–C": 1713.4, "Molière": 1634.6}, {"distance_Å": 0.15, "r²SCAN": 1241.5, "LDA": 1238.8, "PBE0": 1242.4, "ωB97M-V": 1243.3, "Hartree–Fock": 1246.8, "MP2": 1243.5, "CCSD(T)": 1244.4, "ZBL": 1166.6, "Kr–C": 1285.6, "Molière": 1228.5}, {"distance_Å": 0.2, "r²SCAN": 741.2, "LDA": 738.5, "PBE0": 741.7, "ωB97M-V": 742.4, "Hartree–Fock": 745.5, "MP2": 742.5, "CCSD(T)": 743.3, "ZBL": 706.4, "Kr–C": 793.9, "Molière": 760.5}, {"distance_Å": 0.25, "r²SCAN": 469.8, "LDA": 467.3, "PBE0": 470.1, "ωB97M-V": 470.7, "Hartree–Fock": 473.3, "MP2": 470.6, "CCSD(T)": 471.4, "ZBL": 462.7, "Kr–C": 531.7, "Molière": 510.6}, {"distance_Å": 0.3, "r²SCAN": 311.4, "LDA": 309.0, "PBE0": 311.6, "ωB97M-V": 312.1, "Hartree–Fock": 314.5, "MP2": 312.0, "CCSD(T)": 312.7, "ZBL": 319.1, "Kr–C": 375.7, "Molière": 362.6}, {"distance_Å": 0.35, "r²SCAN": 214.7, "LDA": 212.4, "PBE0": 214.9, "ωB97M-V": 215.3, "Hartree–Fock": 217.5, "MP2": 215.2, "CCSD(T)": 215.8, "ZBL": 228.4, "Kr–C": 275.7, "Molière": 268.2}, {"distance_Å": 0.4, "r²SCAN": 153.6, "LDA": 151.3, "PBE0": 153.7, "ωB97M-V": 154.1, "Hartree–Fock": 156.3, "MP2": 154.1, "CCSD(T)": 154.7, "ZBL": 168.2, "Kr–C": 208.1, "Molière": 204.9}, {"distance_Å": 0.45, "r²SCAN": 113.8, "LDA": 111.5, "PBE0": 113.8, "ωB97M-V": 114.2, "Hartree–Fock": 116.3, "MP2": 114.2, "CCSD(T)": 114.8, "ZBL": 126.7, "Kr–C": 160.5, "Molière": 160.5}, {"distance_Å": 0.5, "r²SCAN": 86.93, "LDA": 84.74, "PBE0": 86.87, "ωB97M-V": 87.25, "Hartree–Fock": 89.33, "MP2": 87.29, "CCSD(T)": 87.83, "ZBL": 97.28, "Kr–C": 125.9, "Molière": 128.3}, {"distance_Å": 0.6, "r²SCAN": 54.27, "LDA": 52.4, "PBE0": 54.17, "ωB97M-V": 54.46, "Hartree–Fock": 56.5, "MP2": 54.61, "CCSD(T)": 55.05, "ZBL": 60.03, "Kr–C": 80.73, "Molière": 85.82}, {"distance_Å": 0.7, "r²SCAN": 35.09, "LDA": 33.26, "PBE0": 35.01, "ωB97M-V": 35.2, "Hartree–Fock": 37.27, "MP2": 35.5, "CCSD(T)": 35.82, "ZBL": 38.87, "Kr–C": 53.97, "Molière": 60.03}, {"distance_Å": 0.8, "r²SCAN": 20.85, "LDA": 19.26, "PBE0": 20.79, "ωB97M-V": 21.01, "Hartree–Fock": 23.57, "MP2": 21.3, "CCSD(T)": 21.74, "ZBL": 26.11, "Kr–C": 37.25, "Molière": 43.29}, {"distance_Å": 0.9, "r²SCAN": 10.95, "LDA": 9.688, "PBE0": 10.91, "ωB97M-V": 11.09, "Hartree–Fock": 13.48, "MP2": 11.28, "CCSD(T)": 11.73, "ZBL": 18.05, "Kr–C": 26.39, "Molière": 31.91}, {"distance_Å": 1.0, "r²SCAN": 4.955, "LDA": 3.808, "PBE0": 4.942, "ωB97M-V": 5.092, "Hartree–Fock": 7.436, "MP2": 5.248, "CCSD(T)": 5.682, "ZBL": 12.78, "Kr–C": 19.1, "Molière": 23.91}, {"distance_Å": 1.1, "r²SCAN": 1.564, "LDA": 0.479, "PBE0": 1.581, "ωB97M-V": 1.711, "Hartree–Fock": 4.067, "MP2": 1.845, "CCSD(T)": 2.257, "ZBL": 9.211, "Kr–C": 14.07, "Molière": 18.13}, {"distance_Å": 1.2, "r²SCAN": -0.152, "LDA": -1.207, "PBE0": -0.105, "ωB97M-V": 0.006, "Hartree–Fock": 2.048, "MP2": 0.139, "CCSD(T)": 0.511, "ZBL": 6.746, "Kr–C": 10.53, "Molière": 13.88}, {"distance_Å": 1.3, "r²SCAN": -1.107, "LDA": -2.044, "PBE0": -0.947, "ωB97M-V": -0.851, "Hartree–Fock": 0.347, "MP2": -0.629, "CCSD(T)": -0.417, "ZBL": 5.007, "Kr–C": 7.988, "Molière": 10.71}], "closest_approach": {"about": "The turning point of a head-on collision with that energy in the centre-of-mass frame, by interpolating each method's energies.", "values": [{"energy_eV": 1, "distance_Å": {"r²SCAN": 1.126, "LDA": 1.079, "PBE0": 1.127, "ωB97M-V": 1.134, "Hartree–Fock": 1.25, "MP2": 1.14, "CCSD(T)": 1.166, "ZBL": 1.912, "Kr–C": 2.174, "Molière": 2.307}, "formulas'_errors_in_%_of_r²SCAN's_distance": {"ZBL": 69.7, "Kr–C": 93.0, "Molière": 104.8}, "of_the_methods_but_Hartree–Fock": {"spread_in_%_of_r²SCAN's_distance": 7.7, "against_ZBL": "all stop the atoms closer together"}}, {"energy_eV": 3, "distance_Å": {"r²SCAN": 1.05, "LDA": 1.019, "PBE0": 1.05, "ωB97M-V": 1.054, "Hartree–Fock": 1.151, "MP2": 1.058, "CCSD(T)": 1.072, "ZBL": 1.481, "Kr–C": 1.687, "Molière": 1.823}, "formulas'_errors_in_%_of_r²SCAN's_distance": {"ZBL": 41.1, "Kr–C": 60.8, "Molière": 73.7}, "of_the_methods_but_Hartree–Fock": {"spread_in_%_of_r²SCAN's_distance": 5.0, "against_ZBL": "all stop the atoms closer together"}}, {"energy_eV": 10, "distance_Å": {"r²SCAN": 0.913, "LDA": 0.896, "PBE0": 0.912, "ωB97M-V": 0.915, "Hartree–Fock": 0.951, "MP2": 0.917, "CCSD(T)": 0.924, "ZBL": 1.074, "Kr–C": 1.218, "Molière": 1.327}, "formulas'_errors_in_%_of_r²SCAN's_distance": {"ZBL": 17.7, "Kr–C": 33.5, "Molière": 45.3}, "of_the_methods_but_Hartree–Fock": {"spread_in_%_of_r²SCAN's_distance": 3.0, "against_ZBL": "all stop the atoms closer together"}}, {"energy_eV": 30, "distance_Å": {"r²SCAN": 0.732, "LDA": 0.721, "PBE0": 0.732, "ωB97M-V": 0.733, "Hartree–Fock": 0.749, "MP2": 0.735, "CCSD(T)": 0.738, "ZBL": 0.764, "Kr–C": 0.862, "Molière": 0.921}, "formulas'_errors_in_%_of_r²SCAN's_distance": {"ZBL": 4.4, "Kr–C": 17.7, "Molière": 25.8}, "of_the_methods_but_Hartree–Fock": {"spread_in_%_of_r²SCAN's_distance": 2.3, "against_ZBL": "all stop the atoms closer together"}}, {"energy_eV": 100, "distance_Å": {"r²SCAN": 0.4734, "LDA": 0.4693, "PBE0": 0.4733, "ωB97M-V": 0.4741, "Hartree–Fock": 0.478, "MP2": 0.4741, "CCSD(T)": 0.4751, "ZBL": 0.4946, "Kr–C": 0.55, "Molière": 0.56}, "formulas'_errors_in_%_of_r²SCAN's_distance": {"ZBL": 4.5, "Kr–C": 16.3, "Molière": 18.4}, "of_the_methods_but_Hartree–Fock": {"spread_in_%_of_r²SCAN's_distance": 1.2, "against_ZBL": "all stop the atoms closer together"}}, {"energy_eV": 300, "distance_Å": {"r²SCAN": 0.3048, "LDA": 0.3038, "PBE0": 0.3049, "ωB97M-V": 0.3051, "Hartree–Fock": 0.3061, "MP2": 0.3051, "CCSD(T)": 0.3053, "ZBL": 0.3089, "Kr–C": 0.3358, "Molière": 0.3307}, "formulas'_errors_in_%_of_r²SCAN's_distance": {"ZBL": 1.3, "Kr–C": 10.2, "Molière": 8.5}, "of_the_methods_but_Hartree–Fock": {"spread_in_%_of_r²SCAN's_distance": 0.5, "against_ZBL": "all stop the atoms closer together"}}, {"energy_eV": 1000, "distance_Å": {"r²SCAN": 0.17, "LDA": 0.1697, "PBE0": 0.17, "ωB97M-V": 0.1701, "Hartree–Fock": 0.1705, "MP2": 0.1701, "CCSD(T)": 0.1702, "ZBL": 0.1643, "Kr–C": 0.1747, "Molière": 0.1702}, "formulas'_errors_in_%_of_r²SCAN's_distance": {"ZBL": -3.3, "Kr–C": 2.8, "Molière": 0.1}, "of_the_methods_but_Hartree–Fock": {"spread_in_%_of_r²SCAN's_distance": 0.3, "against_ZBL": "all stop the atoms farther apart"}}, {"energy_eV": 3000, "distance_Å": {"r²SCAN": 0.0836, "LDA": 0.0836, "PBE0": 0.0836, "ωB97M-V": 0.0837, "Hartree–Fock": 0.0837, "MP2": 0.0837, "CCSD(T)": 0.0837, "ZBL": 0.0812, "Kr–C": 0.0854, "Molière": 0.0824}, "formulas'_errors_in_%_of_r²SCAN's_distance": {"ZBL": -2.9, "Kr–C": 2.1, "Molière": -1.5}, "of_the_methods_but_Hartree–Fock": {"spread_in_%_of_r²SCAN's_distance": 0.1, "against_ZBL": "all stop the atoms farther apart"}}]}, "momentum_transfer_cross_section": {"about": "The classical scattering integral of 1 − cos θ over the impact area, at that energy in the centre-of-mass frame, by our own quadrature. A calculated curve counts only where it's positive, so the pair's attraction is left out. The nuclear stopping is the energy that the moving atom loses to one at rest, integrated over the impact area, and so is that area times half its loss in a head-on collision. It's for the elements' mean masses, and leaves out electronic stopping.", "values": [{"energy_eV": 100, "area_Å²": {"r²SCAN": 0.989, "LDA": 0.966, "PBE0": 0.987, "ωB97M-V": 0.991, "Hartree–Fock": 1.01, "MP2": 0.993, "CCSD(T)": 0.997, "ZBL": 1.04, "Kr–C": 1.31, "Molière": 1.43}, "formulas'_errors_in_%_of_r²SCAN's_area": {"ZBL": 5.6, "Kr–C": 32.7, "Molière": 44.3}, "nuclear_stopping": {"Be on N": {"energy_in_the_laboratory_eV": 164, "eV_Å²": {"r²SCAN": 77.4, "ZBL": 81.7}}, "N on Be": {"energy_in_the_laboratory_eV": 255, "eV_Å²": {"r²SCAN": 120.0, "ZBL": 127.0}}}}, {"energy_eV": 300, "area_Å²": {"r²SCAN": 0.417, "LDA": 0.413, "PBE0": 0.417, "ωB97M-V": 0.418, "Hartree–Fock": 0.422, "MP2": 0.418, "CCSD(T)": 0.419, "ZBL": 0.439, "Kr–C": 0.532, "Molière": 0.534}, "formulas'_errors_in_%_of_r²SCAN's_area": {"ZBL": 5.1, "Kr–C": 27.5, "Molière": 28.1}, "nuclear_stopping": {"Be on N": {"energy_in_the_laboratory_eV": 493, "eV_Å²": {"r²SCAN": 98.0, "ZBL": 103.0}}, "N on Be": {"energy_in_the_laboratory_eV": 766, "eV_Å²": {"r²SCAN": 152.0, "ZBL": 160.0}}}}, {"energy_eV": 1000, "area_Å²": {"r²SCAN": 0.145, "LDA": 0.144, "PBE0": 0.145, "ωB97M-V": 0.145, "Hartree–Fock": 0.146, "MP2": 0.145, "CCSD(T)": 0.145, "ZBL": 0.141, "Kr–C": 0.163, "Molière": 0.157}, "formulas'_errors_in_%_of_r²SCAN's_area": {"ZBL": -2.7, "Kr–C": 12.7, "Molière": 8.4}, "nuclear_stopping": {"Be on N": {"energy_in_the_laboratory_eV": 1643, "eV_Å²": {"r²SCAN": 113.0, "ZBL": 110.0}}, "N on Be": {"energy_in_the_laboratory_eV": 2554, "eV_Å²": {"r²SCAN": 176.0, "ZBL": 171.0}}}}, {"energy_eV": 3000, "area_Å²": {"r²SCAN": 0.043, "LDA": 0.0429, "PBE0": 0.0431, "ωB97M-V": 0.0431, "Hartree–Fock": 0.0432, "MP2": 0.0431, "CCSD(T)": 0.0431, "ZBL": 0.0404, "Kr–C": 0.0455, "Molière": 0.043}, "formulas'_errors_in_%_of_r²SCAN's_area": {"ZBL": -6.1, "Kr–C": 5.8, "Molière": -0.2}, "nuclear_stopping": {"Be on N": {"energy_in_the_laboratory_eV": 4930, "eV_Å²": {"r²SCAN": 101.0, "ZBL": 95.0}}, "N on Be": {"energy_in_the_laboratory_eV": 7663, "eV_Å²": {"r²SCAN": 157.0, "ZBL": 148.0}}}}]}, "electronic_states": {"about": "In r²SCAN. The screening is the energy as a share of the bare nuclei's repulsion. The spin is the excess of electrons with one spin over those with the other, or 2S. Where S² is well over S(S + 1), the determinant mixes several spin states, and its spin needn't be the true ground state's. Other methods' spins are given where their lowest configuration's differs. A dipole is positive if the second atom's end is. The next configuration's energy is over the lowest's, and is given only where one that was run lies within 1 eV. It has to differ in its numbers of σ, π, δ or φ electrons, or of doubly filled orbitals.", "values": [{"distance_Å": 0.05, "screening": 0.737, "electrons": "7 σ, 4 π", "spin": 1, "S²": 0.75, "highest_filled_level_eV": -2.9, "dipole_D": 0.23, "starts_tried": 7}, {"distance_Å": 0.07, "screening": 0.665, "electrons": "7 σ, 4 π", "spin": 1, "S²": 0.75, "highest_filled_level_eV": -2.81, "dipole_D": 0.67, "starts_tried": 8}, {"distance_Å": 0.1, "screening": 0.577, "electrons": "7 σ, 4 π", "spin": 1, "S²": 0.75, "highest_filled_level_eV": -2.68, "dipole_D": 1.97, "starts_tried": 8}, {"distance_Å": 0.125, "screening": 0.516, "electrons": "7 σ, 4 π", "spin": 1, "S²": 0.75, "highest_filled_level_eV": -2.5, "dipole_D": 3.8, "starts_tried": 8}, {"distance_Å": 0.15, "screening": 0.462, "electrons": "7 σ, 4 π", "spin": 1, "S²": 0.75, "highest_filled_level_eV": -2.35, "dipole_D": 5.0, "starts_tried": 8}, {"distance_Å": 0.2, "screening": 0.368, "electrons": "7 σ, 4 π", "spin": 1, "S²": 0.75, "highest_filled_level_eV": -2.49, "dipole_D": 4.32, "starts_tried": 8}, {"distance_Å": 0.25, "screening": 0.291, "electrons": "7 σ, 4 π", "spin": 1, "S²": 0.75, "highest_filled_level_eV": -2.89, "dipole_D": 3.24, "starts_tried": 6}, {"distance_Å": 0.3, "screening": 0.232, "electrons": "7 σ, 4 π", "spin": 1, "S²": 0.75, "highest_filled_level_eV": -3.32, "dipole_D": 2.6, "starts_tried": 6}, {"distance_Å": 0.35, "screening": 0.186, "electrons": "7 σ, 4 π", "spin": 1, "S²": 0.75, "highest_filled_level_eV": -3.72, "dipole_D": 2.16, "starts_tried": 5}, {"distance_Å": 0.4, "screening": 0.152, "electrons": "7 σ, 4 π", "spin": 1, "S²": 0.75, "highest_filled_level_eV": -4.08, "dipole_D": 1.86, "starts_tried": 5}, {"distance_Å": 0.45, "screening": 0.127, "electrons": "7 σ, 4 π", "spin": 1, "S²": 0.75, "highest_filled_level_eV": -4.37, "dipole_D": 1.67, "starts_tried": 5}, {"distance_Å": 0.5, "screening": 0.108, "electrons": "7 σ, 4 π", "spin": 1, "S²": 0.75, "highest_filled_level_eV": -4.58, "dipole_D": 1.57, "starts_tried": 5}, {"distance_Å": 0.6, "screening": 0.0808, "electrons": "7 σ, 4 π", "spin": 1, "S²": 0.75, "highest_filled_level_eV": -4.72, "dipole_D": 1.68, "starts_tried": 5}, {"distance_Å": 0.7, "screening": 0.0609, "electrons": "7 σ, 4 π", "spin": 1, "S²": 0.75, "highest_filled_level_eV": -4.62, "dipole_D": 1.18, "starts_tried": 5}, {"distance_Å": 0.8, "screening": 0.0414, "electrons": "7 σ, 4 π", "spin": 1, "S²": 0.76, "highest_filled_level_eV": -5.02, "dipole_D": -3.4, "starts_tried": 5}, {"distance_Å": 0.9, "screening": 0.0245, "electrons": "7 σ, 4 π", "spin": 1, "S²": 0.76, "highest_filled_level_eV": -6.38, "dipole_D": -3.96, "starts_tried": 5}, {"distance_Å": 1.0, "screening": 0.0123, "electrons": "7 σ, 4 π", "spin": 1, "S²": 0.76, "highest_filled_level_eV": -6.35, "dipole_D": -4.19, "starts_tried": 8}, {"distance_Å": 1.1, "screening": 0.00427, "electrons": "7 σ, 4 π", "spin": 1, "S²": 0.76, "highest_filled_level_eV": -5.92, "dipole_D": -4.46, "starts_tried": 8}, {"distance_Å": 1.2, "screening": -0.000453, "electrons": "7 σ, 4 π", "spin": 1, "S²": 0.76, "highest_filled_level_eV": -5.6, "dipole_D": -4.76, "spin_in_other_methods": {"Hartree–Fock": 3}, "next_configuration_eV": 0.38, "starts_tried": 12}, {"distance_Å": 1.3, "screening": -0.00357, "electrons": "8 σ, 3 π", "spin": 1, "S²": 1.08, "highest_filled_level_eV": -5.95, "dipole_D": -3.83, "spin_in_other_methods": {"Hartree–Fock": 3}, "next_configuration_eV": 0.29, "starts_tried": 13}]}, "convergence_with_the_basis": [{"distance_Å": 0.07, "r²SCAN_eV": {"double_zeta": 3830.3, "triple_zeta": 3828.7, "quadruple_zeta": 3828.4}, "triple_over_quadruple_in_%": 0.0}, {"distance_Å": 0.3, "r²SCAN_eV": {"double_zeta": 312.6, "triple_zeta": 311.4, "quadruple_zeta": 311.3}, "triple_over_quadruple_in_%": 0.0}, {"distance_Å": 0.7, "r²SCAN_eV": {"double_zeta": 35.73, "triple_zeta": 35.09, "quadruple_zeta": 35.05}, "triple_over_quadruple_in_%": 0.1}, {"distance_Å": 1.0, "r²SCAN_eV": {"double_zeta": 5.153, "triple_zeta": 4.955, "quadruple_zeta": 4.937}, "triple_over_quadruple_in_%": 0.4}], "against_VASP": {"about": "How close VASP's PAW files can come. These are other runs than those above: r²SCAN without spin and with Fermi smearing of 0.3 eV, for the pair and its atoms, so that both codes treat spin and occupations alike. The values are free energies. VASP had its PBE-made files, a cubic box of 11 Å and the stated cutoff. Its error is against PySCF with all electrons, and includes those of its frozen cores, its overlapping spheres, its cutoff and its box, and that of PySCF's basis. The box's reached 3.5% in tests with Cs, at 3 eV. VASP's error is given as a percentage only where the all-electron repulsion is over 3 eV. A null is a run that didn't converge or finish, as VASP's may not where its spheres overlap far.", "values": [{"distance_Å": 0.35, "all_electrons_eV": 212.0, "VASP_eV": {"Be and N at 400 eV": 192.7, "Be_sv and N at 400 eV": 290.7, "Be_sv_GW and N_h_GW at 900 eV": 237.7}, "error_in_%": {"Be and N at 400 eV": -9.1, "Be_sv and N at 400 eV": 37.2, "Be_sv_GW and N_h_GW at 900 eV": 12.2}}, {"distance_Å": 0.4, "all_electrons_eV": 150.9, "VASP_eV": {"Be and N at 400 eV": 149.3, "Be_sv and N at 400 eV": 208.5, "Be_sv_GW and N_h_GW at 900 eV": 171.1}, "error_in_%": {"Be and N at 400 eV": -1.1, "Be_sv and N at 400 eV": 38.1, "Be_sv_GW and N_h_GW at 900 eV": 13.4}}, {"distance_Å": 0.45, "all_electrons_eV": 111.1, "VASP_eV": {"Be and N at 400 eV": 117.2, "Be_sv and N at 400 eV": 151.0, "Be_sv_GW and N_h_GW at 900 eV": 125.3}, "error_in_%": {"Be and N at 400 eV": 5.4, "Be_sv and N at 400 eV": 35.9, "Be_sv_GW and N_h_GW at 900 eV": 12.8}}, {"distance_Å": 0.5, "all_electrons_eV": 84.26, "VASP_eV": {"Be and N at 400 eV": 92.57, "Be_sv and N at 400 eV": 110.5, "Be_sv_GW and N_h_GW at 900 eV": 93.42}, "error_in_%": {"Be and N at 400 eV": 9.9, "Be_sv and N at 400 eV": 31.2, "Be_sv_GW and N_h_GW at 900 eV": 10.9}}, {"distance_Å": 0.6, "all_electrons_eV": 51.62, "VASP_eV": {"Be and N at 400 eV": 57.99, "Be_sv and N at 400 eV": 61.01, "Be_sv_GW and N_h_GW at 900 eV": 54.7}, "error_in_%": {"Be and N at 400 eV": 12.3, "Be_sv and N at 400 eV": 18.2, "Be_sv_GW and N_h_GW at 900 eV": 6.0}}, {"distance_Å": 0.7, "all_electrons_eV": 32.4, "VASP_eV": {"Be and N at 400 eV": 35.17, "Be_sv and N at 400 eV": 34.92, "Be_sv_GW and N_h_GW at 900 eV": 33.21}, "error_in_%": {"Be and N at 400 eV": 8.5, "Be_sv and N at 400 eV": 7.8, "Be_sv_GW and N_h_GW at 900 eV": 2.5}}, {"distance_Å": 0.8, "all_electrons_eV": 18.4, "VASP_eV": {"Be and N at 400 eV": 19.22, "Be_sv and N at 400 eV": 19.41, "Be_sv_GW and N_h_GW at 900 eV": 18.62}, "error_in_%": {"Be and N at 400 eV": 4.5, "Be_sv and N at 400 eV": 5.5, "Be_sv_GW and N_h_GW at 900 eV": 1.2}}, {"distance_Å": 0.9, "all_electrons_eV": 8.702, "VASP_eV": {"Be and N at 400 eV": 8.891, "Be_sv and N at 400 eV": 9.278, "Be_sv_GW and N_h_GW at 900 eV": 8.836}, "error_in_%": {"Be and N at 400 eV": 2.2, "Be_sv and N at 400 eV": 6.6, "Be_sv_GW and N_h_GW at 900 eV": 1.5}}, {"distance_Å": 1.0, "all_electrons_eV": 2.693, "VASP_eV": {"Be and N at 400 eV": 2.728, "Be_sv and N at 400 eV": 3.084, "Be_sv_GW and N_h_GW at 900 eV": 2.812}}, {"distance_Å": 1.1, "all_electrons_eV": -0.865, "VASP_eV": {"Be and N at 400 eV": -0.869, "Be_sv and N at 400 eV": -0.598, "Be_sv_GW and N_h_GW at 900 eV": -0.767}}, {"distance_Å": 1.2, "all_electrons_eV": -2.937, "VASP_eV": {"Be and N at 400 eV": -2.938, "Be_sv and N at 400 eV": -2.771, "Be_sv_GW and N_h_GW at 900 eV": -2.86}}, {"distance_Å": 1.3, "all_electrons_eV": -4.057, "VASP_eV": {"Be and N at 400 eV": -4.052, "Be_sv and N at 400 eV": -3.959, "Be_sv_GW and N_h_GW at 900 eV": -4.001}}, {"distance_Å": 1.4, "all_electrons_eV": -4.555, "VASP_eV": {"Be and N at 400 eV": -4.547, "Be_sv and N at 400 eV": -4.498, "Be_sv_GW and N_h_GW at 900 eV": -4.514}}, {"distance_Å": 1.5, "all_electrons_eV": -4.65, "VASP_eV": {"Be and N at 400 eV": -4.643, "Be_sv and N at 400 eV": -4.624, "Be_sv_GW and N_h_GW at 900 eV": -4.62}}]}, "run_times": ["a free atom's levels in PySCF, in r²SCAN and then Hartree–Fock, to choose its frozen core, 2 runs (1 atoms): 2 s each on 16 vCPUs (AMD EPYC).", "all-electron runs of a free atom in PySCF: a search of its configurations in r²SCAN, and then LDA, PBE0, ωB97M-V, Hartree–Fock, MP2 and CCSD(T), 2 runs (1 atoms): 8 to 9 s each on 16 vCPUs (AMD EPYC).", "all-electron runs of the pair at each distance in PySCF: a search of its configurations in r²SCAN, and then LDA, PBE0, ωB97M-V, Hartree–Fock, MP2 and CCSD(T) (2 atoms): 284 s on 16 vCPUs (Intel Xeon).", "a search of the pair's configurations, in all-electron Hartree–Fock in PySCF (2 atoms): 17 s on 16 vCPUs (AMD EPYC).", "all-electron r²SCAN single points without spin in PySCF, of the pair and its atoms (2 atoms): 17 s on 16 vCPUs (AMD EPYC)."]}